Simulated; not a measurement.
{"series": "Core levels after adsorption of the radicals CH3, NH2, OH and F on bare NiAl(110)", "what_changes": "the element", "about": "These values are gathered from the members' own records, and the series may have further members that aren't given here. A pair of members is compared in the methods that have both. The methods disagree on it if two put it in opposite orders, each by more than any stated margin, and it's otherwise too close to tell if one is within that margin. Signs are counted likewise. A percentage is null where the mean size is within the margin. Agreement between methods doesn't show that they're right.", "quantities": [{"quantity": "shift from the substrate's own line, of a surface atom that the species has changed, in eV", "methods_and_checks": ["Plane-wave PAW DFT in VASP 6.6.1, as the difference of total energies with and without a core hole, corrected on a surface for the hole's periodic images. Each functional takes the same structure, which r²SCAN+rVV10 in our DFT code relaxed, mostly from a learned potential's proposal. Each element's binding energies are tied to one measured line, so the functionals' agreement on their size shows little, and it's their changes between members that test them. The runs have a frozen core, and on our test molecules r²SCAN's 2p shifts of Al, Si, P and S were on average 6 to 7% larger than all-electron PySCF's, by up to 0.6 eV, and some metals' were off by as large a share or more. A small shift whose initial- and final-state parts nearly cancel can be off by a larger one. A member with unlike atoms of an element gives the sort that its note names. Unless the quantity names an element, that atom can be of another element from one member to the next, as the one that binds comes first. Outside metals each face has its own zero, its vacuum level, so a change of binding energy between faces includes that of their potentials, and spectra wouldn't show it as it stands. Members can differ in their site and coverage, and their own records have the known errors."], "members": [{"member": "CH3", "note": "2p3/2 of surface Ni bonded to 6 Al and 4 Ni, and to C of the species; its sort is unchecked against measurements", "r²SCAN": -0.32, "RPBE": -0.31, "PBEsol": -0.3}, {"member": "NH2", "note": "2p3/2 of surface Ni bonded to 6 Al and 4 Ni, and to N of the species; its sort is unchecked against measurements", "r²SCAN": -0.35, "RPBE": -0.36, "PBEsol": -0.35}, {"member": "OH", "note": "2p3/2 of surface Ni bonded to 6 Al and 4 Ni, and to O of the species; its sort is unchecked against measurements", "r²SCAN": -0.6, "RPBE": -0.59, "PBEsol": -0.58}, {"member": "F", "note": "2p3/2 of surface Al bonded to 6 Ni and 2 Al, and to F of the species; its sort is unchecked against measurements", "r²SCAN": 0.17, "RPBE": 0.17, "PBEsol": 0.16}], "agreement": {"margin": 0.1, "all methods": {"on_each_member's_sign": {"agree": 4, "disagree": 0}, "on_each_pair's_order": {"agree": 5, "disagree": 0, "too_close_to_tell": 1}}, "RPBE against r²SCAN": {"on_each_member's_sign": {"agree": 4, "disagree": 0}, "on_each_pair's_order": {"agree": 5, "disagree": 0, "too_close_to_tell": 1}, "mean_difference": 0.0025, "mean_absolute_difference_as_percent_of_the_mean_size": 2.1, "mean_absolute_difference_in_changes_between_members_as_percent_of_their_mean_size": 3.0}, "PBEsol against r²SCAN": {"on_each_member's_sign": {"agree": 4, "disagree": 0}, "on_each_pair's_order": {"agree": 5, "disagree": 0, "too_close_to_tell": 1}, "mean_difference": 0.0075, "mean_absolute_difference_as_percent_of_the_mean_size": 3.5, "mean_absolute_difference_in_changes_between_members_as_percent_of_their_mean_size": 4.7}}}]}